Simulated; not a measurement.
{"material": "amorphous Si₀.₈Hf₀.₂O₂ on Ge₇Sn", "family": "amorphous insulators on silicon, germanium and other cubic channels", "design": {"channel": "Ge7Sn", "host": "Si", "guest": "Hf", "share": 0.2, "nitrogen": 0}, "what": "one cell of amorphous Si₀.₈Hf₀.₂O₂", "formula": "Hf7O70Si28", "method": "Quenched from the melt with the learned potential PET-MAD, which also gave the vibrations, and relaxed with its cell in r²SCAN (our DFT code). The gap with vibrations is from one snapshot, so its difference from the gap at rest is noisy. A gap is at Γ. It passes over one filled level for every 20 anions, and up to as many empty ones that are spread over fewer than ten atoms. The optical permittivity is from r²SCAN in VASP.", "check_against_measurements": {"summary": "This method failed its check, against internal photoemission from one group on 12 channels and photoemission from seven groups on silicon. Between channels, a change in the insulator's conduction edge over the channel's valence edge was 0.68 eV off (root mean square), where 0.5 was allowed and predicting no change gives 0.70. A change of insulator was 0.69 eV off for electrons, against 0.64, and 0.87 for holes, against 0.92. Without silica, both were about twice as far off as predicting no change. Against internal photoemission, the conduction edges of insulators other than silica lay 0.5 eV too low on silicon, on average, and 0.5 eV too high on germanium. Barriers for holes were 0.7 eV too high on average, and Al₂O₃'s and HfO₂'s on silicon 0.9 to 2.3 eV too high. Nine of the alloy channels weren't compared, SiGe among them. The channel's gap, which the barrier for electrons subtracts, is unchecked, as are the density, the permittivity and the bonds.", "properties": {}}, "caveats": ["By our own rule, a cell is partly crystallised if its cations' strongest Bragg peak is over half a perfect crystal's. Glassy ones have 0.15 to 0.4 of it, and some lie between.", "The hybrid's gaps of these glasses can miss those of real films by about 2 eV either way. Silica's is 9.9 eV against a measured 8.9 (Afanas'ev and Stesmans, 2000)."], "quench_ps": 13.8, "partly_crystallised": false, "density_g_cm3": 3.363, "optical_permittivity_zz": 2.388, "gap_ev": {"r2scan": 6.024, "hse06": 6.934, "dielectric_dependent_pbe0": 9.42, "dielectric_dependent_pbe0_with_vibrations": 9.069}, "cations": {"Hf": {"anions_around": 5.429, "median_bond_angstrom": 2.01}, "Si": {"anions_around": 4.0, "median_bond_angstrom": 1.621}}, "largest_force_left_ev_angstrom": 0.024, "structure_from_learned_potential": {"lattice_angstrom": [[11.713, 0.0, 0.0], [0.0, 11.713, 0.0], [0.0, 0.0, 11.713]], "sites_fractional": [["O", 0.2054, 0.2353, 0.0732], ["Si", 0.1983, 0.9066, 0.8524], ["Si", 0.9829, 0.972, 0.0064], ["O", 0.6851, 0.7873, 0.6795], ["Hf", 0.4515, 0.3802, 0.2502], ["O", 0.0846, 0.5717, 0.8812], ["O", 0.5504, 0.3113, 0.1088], ["Hf", 0.6748, 0.968, 0.3366], ["O", 0.8939, 0.8702, 0.0395], ["O", 0.5598, 0.539, 0.7815], ["Si", 0.9021, 0.0921, 0.785], ["O", 0.4207, 0.3519, 0.7621], ["O", 0.8102, 0.6293, 0.2339], ["Si", 0.4318, 0.8322, 0.9805], ["O", 0.0988, 0.9315, 0.945], ["O", 0.2446, 0.6627, 0.1836], ["O", 0.1272, 0.4409, 0.0499], ["O", 0.2915, 0.5711, 0.9753], ["O", 0.8104, 0.1952, 0.7862], ["Si", 0.3426, 0.6161, 0.0973], ["O", 0.7719, 0.3275, 0.1258], ["O", 0.6032, 0.6696, 0.2662], ["Si", 0.1941, 0.5368, 0.5586], ["O", 0.1523, 0.3612, 0.2528], ["O", 0.4836, 0.937, 0.0487], ["O", 0.5024, 0.2328, 0.3947], ["O", 0.0273, 0.1333, 0.7396], ["Si", 0.2053, 0.3664, 0.3798], ["O", 0.5606, 0.0056, 0.4805], ["O", 0.8652, 0.2142, 0.2939], ["O", 0.693, 0.8124, 0.4373], ["Si", 0.6928, 0.6445, 0.1626], ["Si", 0.2856, 0.3548, 0.7357], ["Si", 0.4484, 0.9383, 0.4349], ["O", 0.0914, 0.592, 0.6299], ["O", 0.3711, 0.2059, 0.2258], ["O", 0.2785, 0.6385, 0.5113], ["O", 0.6168, 0.1266, 0.8931], ["Si", 0.4541, 0.133, 0.3138], ["O", 0.369, 0.8518, 0.505], ["Si", 0.3025, 0.1469, 0.1102], ["O", 0.7769, 0.8856, 0.2368], ["O", 0.9231, 0.7872, 0.6034], ["O", 0.7682, 0.256, 0.4875], ["O", 0.5221, 0.7942, 0.8838], ["O", 0.1091, 0.0444, 0.3408], ["Si", 0.8546, 0.1699, 0.4251], ["Hf", 0.0238, 0.7161, 0.7176], ["O", 0.2675, 0.4493, 0.6367], ["O", 0.2321, 0.2325, 0.7011], ["Si", 0.159, 0.1145, 0.6996], ["Si", 0.1854, 0.493, 0.9366], ["O", 0.9229, 0.439, 0.246], ["O", 0.8484, 0.9933, 0.7021], ["Si", 0.1106, 0.1267, 0.4525], ["Si", 0.1216, 0.7225, 0.1752], ["O", 0.187, 0.2395, 0.4323], ["Si", 0.887, 0.3127, 0.199], ["O", 0.1409, 0.4636, 0.4539], ["O", 0.6392, 0.3349, 0.8127], ["Si", 0.5463, 0.4088, 0.7422], ["Si", 0.3876, 0.7165, 0.5389], ["O", 0.9185, 0.0553, 0.918], ["O", 0.1578, 0.067, 0.568], ["O", 0.245, 0.0315, 0.1594], ["Si", 0.6717, 0.2014, 0.7934], ["Si", 0.7682, 0.8757, 0.0983], ["O", 0.2231, 0.0235, 0.7815], ["O", 0.0223, 0.0265, 0.1291], ["Hf", 0.5619, 0.085, 0.0433], ["O", 0.663, 0.5268, 0.0945], ["O", 0.6178, 0.1626, 0.6703], ["Si", 0.5844, 0.7422, 0.3792], ["Hf", 0.7887, 0.8794, 0.5929], ["O", 0.082, 0.724, 0.042], ["Hf", 0.6087, 0.2524, 0.532], ["Si", 0.9256, 0.5677, 0.1944], ["Si", 0.9968, 0.6472, 0.9635], ["O", 0.4218, 0.7237, 0.0669], ["O", 0.4049, 0.5111, 0.1597], ["O", 0.7956, 0.0402, 0.4343], ["O", 0.7045, 0.9908, 0.0632], ["Si", 0.6541, 0.3961, 0.1469], ["O", 0.1266, 0.8503, 0.2266], ["O", 0.9242, 0.5705, 0.0535], ["Si", 0.1248, 0.9883, 0.2149], ["O", 0.5139, 0.8586, 0.3342], ["O", 0.5729, 0.3955, 0.605], ["O", 0.3983, 0.1375, 0.0179], ["O", 0.032, 0.641, 0.2428], ["Hf", 0.5608, 0.7036, 0.7557], ["O", 0.3101, 0.8613, 0.9187], ["O", 0.3379, 0.3988, 0.3738], ["O", 0.6135, 0.418, 0.2806], ["O", 0.7041, 0.7524, 0.0757], ["O", 0.9795, 0.1639, 0.4798], ["O", 0.9916, 0.2734, 0.1187], ["O", 0.9292, 0.7081, 0.8606], ["Si", 0.1183, 0.327, 0.1251], ["O", 0.5634, 0.078, 0.2437], ["O", 0.2193, 0.3944, 0.8499], ["O", 0.1493, 0.8136, 0.7618], ["O", 0.4194, 0.714, 0.6709], ["O", 0.3737, 0.036, 0.3715], ["O", 0.5023, 0.6757, 0.4673]]}, "structure_after_r2scan": {"lattice_angstrom": [[11.715, -0.351, -0.255], [-0.351, 11.494, -0.023], [-0.255, -0.023, 11.586]], "sites_fractional": [["O", 0.1894, 0.2197, 0.0677], ["Si", 0.1901, 0.9067, 0.8567], ["Si", 0.983, 0.9781, 0.0039], ["O", 0.6792, 0.8158, 0.6807], ["Hf", 0.4522, 0.3858, 0.2551], ["O", 0.0733, 0.5625, 0.8789], ["O", 0.5389, 0.3032, 0.1048], ["Hf", 0.6859, 0.9715, 0.3099], ["O", 0.8748, 0.8862, 0.025], ["O", 0.6038, 0.5441, 0.7607], ["Si", 0.9149, 0.1124, 0.7826], ["O", 0.4301, 0.3817, 0.769], ["O", 0.8058, 0.6206, 0.2275], ["Si", 0.4272, 0.8325, 0.9798], ["O", 0.0931, 0.9265, 0.9492], ["O", 0.2399, 0.6552, 0.1901], ["O", 0.125, 0.4288, 0.0439], ["O", 0.2821, 0.5812, 0.9765], ["O", 0.823, 0.2115, 0.7905], ["Si", 0.3375, 0.62, 0.1033], ["O", 0.7591, 0.3209, 0.1157], ["O", 0.601, 0.6709, 0.258], ["Si", 0.1886, 0.541, 0.554], ["O", 0.1491, 0.3471, 0.25], ["O", 0.4931, 0.9458, 0.0333], ["O", 0.4994, 0.2443, 0.3963], ["O", 0.0398, 0.1627, 0.7416], ["Si", 0.2088, 0.3681, 0.3775], ["O", 0.575, 0.0284, 0.4741], ["O", 0.8438, 0.2003, 0.2879], ["O", 0.6911, 0.8165, 0.4351], ["Si", 0.6872, 0.642, 0.1566], ["Si", 0.2956, 0.3688, 0.7348], ["Si", 0.4629, 0.9454, 0.4324], ["O", 0.0857, 0.5889, 0.6231], ["O", 0.3628, 0.2106, 0.225], ["O", 0.2697, 0.6494, 0.5044], ["O", 0.6482, 0.1303, 0.9198], ["Si", 0.45, 0.1398, 0.3132], ["O", 0.3934, 0.8557, 0.5115], ["Si", 0.2947, 0.1439, 0.1066], ["O", 0.7981, 0.8683, 0.2475], ["O", 0.9119, 0.7825, 0.6074], ["O", 0.7711, 0.2411, 0.4943], ["O", 0.5062, 0.7775, 0.8865], ["O", 0.1133, 0.0417, 0.3452], ["Si", 0.8569, 0.1661, 0.4249], ["Hf", 0.0117, 0.7028, 0.7164], ["O", 0.2686, 0.46, 0.6335], ["O", 0.2545, 0.2363, 0.6997], ["Si", 0.1643, 0.1244, 0.7042], ["Si", 0.1794, 0.4909, 0.933], ["O", 0.913, 0.4272, 0.2519], ["O", 0.8635, 0.0112, 0.6935], ["Si", 0.1153, 0.13, 0.4541], ["Si", 0.1187, 0.7135, 0.1809], ["O", 0.2036, 0.2406, 0.4375], ["Si", 0.8739, 0.3018, 0.1939], ["O", 0.1381, 0.4602, 0.4465], ["O", 0.644, 0.334, 0.824], ["Si", 0.5637, 0.4093, 0.7391], ["Si", 0.3928, 0.714, 0.5326], ["O", 0.9352, 0.0726, 0.9164], ["O", 0.1504, 0.0679, 0.5742], ["O", 0.2456, 0.0231, 0.1615], ["Si", 0.6852, 0.2028, 0.8079], ["Si", 0.7695, 0.8779, 0.1095], ["O", 0.2161, 0.0292, 0.7908], ["O", 0.0233, 0.0216, 0.1343], ["Hf", 0.5562, 0.1044, 0.0538], ["O", 0.6526, 0.5245, 0.0799], ["O", 0.6235, 0.1457, 0.6903], ["Si", 0.5819, 0.7437, 0.3716], ["Hf", 0.7932, 0.8894, 0.5859], ["O", 0.072, 0.7168, 0.0466], ["Hf", 0.6125, 0.2186, 0.5384], ["Si", 0.9178, 0.5564, 0.196], ["Si", 0.9875, 0.6324, 0.963], ["O", 0.4153, 0.7371, 0.0828], ["O", 0.4031, 0.5125, 0.1569], ["O", 0.8065, 0.0289, 0.4333], ["O", 0.6977, 0.9964, 0.1249], ["Si", 0.6474, 0.3936, 0.1377], ["O", 0.126, 0.8426, 0.2358], ["O", 0.9178, 0.5506, 0.0536], ["Si", 0.1264, 0.9818, 0.2206], ["O", 0.5194, 0.8667, 0.3274], ["O", 0.5799, 0.3671, 0.6067], ["O", 0.3898, 0.1366, 0.0163], ["O", 0.0286, 0.6303, 0.2492], ["Hf", 0.5723, 0.7083, 0.7575], ["O", 0.3028, 0.8617, 0.922], ["O", 0.3397, 0.4149, 0.371], ["O", 0.6195, 0.4228, 0.2723], ["O", 0.698, 0.7551, 0.0726], ["O", 0.9885, 0.1784, 0.4669], ["O", 0.9765, 0.2647, 0.1157], ["O", 0.9179, 0.6932, 0.8597], ["Si", 0.1088, 0.3138, 0.1201], ["O", 0.5554, 0.0913, 0.2427], ["O", 0.2212, 0.3992, 0.8441], ["O", 0.1364, 0.8115, 0.7632], ["O", 0.4327, 0.6943, 0.6632], ["O", 0.3766, 0.0343, 0.3725], ["O", 0.4926, 0.6713, 0.4491]]}, "run_times": ["r²SCAN and HSE06 on the channel's crystal in our DFT code (8 atoms): 55 s on 16 vCPUs (Intel Xeon).", "melt, quench and vibrations of the glass with PET-MAD, 6 runs (105 atoms): 878 to 936 s each on 4 vCPUs (Intel Xeon).", "r²SCAN relaxation of the glass in our DFT code, 6 runs (105 atoms): 92 to 231 s each on 16 vCPUs (AMD EPYC, Intel Xeon).", "levels of the glass in our DFT code, once with HSE06 and twice with dielectric-dependent PBE0, 6 runs (105 atoms): 227 to 608 s each on 16 vCPUs (AMD EPYC, Intel Xeon).", "melt and quench of the insulator on the channel with PET-MAD, 10 runs (254 atoms): 871 to 1,329 s each on 16 vCPUs (AMD EPYC, Intel Xeon).", "r²SCAN relaxation of the stack in our DFT code, 10 runs (254 atoms): 253 to 1,025 s each on 16 vCPUs (AMD EPYC, Intel Xeon)."]}